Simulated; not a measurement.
{"formula": "Sr2Ca6Mg", "space_group": "P-6m2", "property": "orbital make-up of the electronic states", "method": {"name": "r²SCAN, with Löwdin's projections of the states", "program": "our DFT code", "known_error": "In our tests on 61 crystals, our DFT code and VASP agreed within 0.05 eV on a centre and 1 point on a share nine times in ten, but another choice of orbitals often changes a share by 10 to 60% of itself, and typically moves a centre by 0.1 eV, or by 0.3 for an early metal's d and 0.7 for a metal's p."}, "notes": ["Our DFT code projects the states on free atoms' orbitals, made orthogonal by Löwdin's method, and our own script averages over energy, so counts and shares are approximate."], "caution": "Some of these results are doubtful; see the notes after them.", "values": {"shares_at_the_fermi_level_percent": null}, "structure": {"cell": {"a": 3.985, "c": 28.894}, "sites": [["Sr", "2g", 0, 0, 0.3203], ["Ca", "2g", 0, 0, 0.0914], ["Ca", "2h", "1/3", "2/3", 0.2023], ["Ca", "2h", "1/3", "2/3", 0.4359], ["Mg", "1c", "1/3", "2/3", 0]], "relaxed_in": "r²SCAN", "starting_structure": "a calculated one from the Alexandria database"}, "ground_state": {"method": "r²SCAN", "program": "our DFT code", "energy_above_hull_meV_per_atom": 89, "magnetic_order": "ferrimagnetic", "kind_of_order_is_decided_in_this_method": false}, "notes_on_the_results": {"notes": ["This analysis names no shell of its elements.", "A run for this analysis departs from the ground state's: a moment differs by 0.43 μB. So one of the two isn't converged, or they are in different states. For that reason its figures, which follow, don't count as the crystal's values. States at the Fermi level, per eV and per atom of each element: Sr 4d 0.794 and Ca 3d 0.579. So the states there are 22% Sr 4d, 48% Ca 3d and 30% in other orbitals. The d shells of Sr and Ca are wide enough to take in part of their neighbours' states, so their shares can be too high. All the states, of both spins, per eV and atom: 0.808 at the Fermi level. Below it they average 0.851 over 0.3 eV and 0.769 over 1.5 eV, and above it 0.983 and 1.326. Within 1.5 eV of the Fermi level, and averaged over about 0.1 eV, that density is highest (1.56) at +0.95 eV. It is lowest (0.54) at the lower end of that range.", "The remaining notes are on the crystal's structure and ground state.", "The magnetic order is undecided, since a rougher run with opposed spins, which are slight within the atomic spheres, ended near or below parallel spins and wasn't followed up. DFT often gives a metal weak moments that the real one lacks, so this one's may not be real."]}, "run_times": {"this_property": ["Our DFT code, r²SCAN single point with density of states, 3 runs (9 atoms, 1,083-point k-mesh for the density of states, spin-polarised): from 9.2 min to 14 min (both of those: 768 k-points) on 16 vCPUs (Intel Xeon), summing to 34 min."]}}